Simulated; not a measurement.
{"material": "amorphous Ga₀.₆Ti₀.₄O₁.₇ on GaN", "family": "amorphous insulators on GaN and silicon carbide", "design": {"channel": "GaN", "host": "Ga", "guest": "Ti", "share": 0.4, "nitrogen": 0}, "what": "one cell of amorphous Ga₀.₆Ti₀.₄O₁.₇", "formula": "Ga26Ti17O73", "method": "Quenched from the melt with the learned potential PET-MAD, which also gave the vibrations, and relaxed with its cell in r²SCAN (our DFT code). The gap with vibrations is from one snapshot, so its difference from the gap at rest is noisy. A gap is at Γ. It passes over one filled level for every 20 anions, and up to as many empty ones that are spread over fewer than ten atoms. The optical permittivity is from r²SCAN in VASP.", "check_against_measurements": {"summary": "Barriers for holes were compared with 18 photoemission values from three groups, mostly of simple oxides on GaN. A change of insulator within one group's values was 0.63 eV off, against 1.03 eV for predicting no change, but among the metal oxides alone it was hardly better than predicting no change. Barriers for electrons failed the same check (1.6 eV off, no better than no change), and oxynitrides, the interface's own dipole and the other properties are unchecked.", "properties": {"barrier for holes": {"bar": "missed, with an error in a change of 0.63 eV, where 0.5 was allowed and predicting no change gives 1.03", "least_change_taken_as_resolved": "0.65 eV"}}, "failed": {"barrier for electrons": "an error in a change of 1.63 eV, against a bar of 0.50 and 1.60 for predicting no change"}}, "known_limit": "Against 12 measured cases on GaN and SiC, ten of this method's conduction edges were within about 0.8 eV, as often high as low. MgO's was about 3 eV too low, and that of an oxide of Al and Ti 1.5 eV too high. So a change in the barrier for electrons between insulators was no better than predicting none.", "caveats": ["By our own rule, a cell is partly crystallised if its cations' strongest Bragg peak is over half a perfect crystal's. Glassy ones have 0.15 to 0.4 of it, and some lie between.", "The hybrid's gaps of these glasses can miss those of real films by about 2 eV either way. Silica's is 9.9 eV against a measured 8.9 (Afanas'ev and Stesmans, 2000), and MgO's barriers on GaN are 2.3 eV for holes and 0.1 for electrons, against a measured 1.2 and 2.8 (Supardan and colleagues, 2019)."], "quench_ps": 14.4, "partly_crystallised": false, "density_g_cm3": 3.951, "optical_permittivity_zz": 3.644, "gap_ev": {"r2scan": 3.448, "hse06": 4.692, "dielectric_dependent_pbe0": 5.699, "dielectric_dependent_pbe0_with_vibrations": 5.564}, "cations": {"Ga": {"anions_around": 4.346, "median_bond_angstrom": 1.871}, "Ti": {"anions_around": 5.235, "median_bond_angstrom": 1.913}}, "largest_force_left_ev_angstrom": 0.031, "structure_from_learned_potential": {"lattice_angstrom": [[11.711, 0.0, 0.0], [0.0, 11.711, 0.0], [0.0, 0.0, 11.711]], "sites_fractional": [["Ga", 0.6542, 0.5956, 0.2619], ["O", 0.6503, 0.5683, 0.0984], ["O", 0.2678, 0.385, 0.2052], ["O", 0.2313, 0.9913, 0.3949], ["O", 0.6804, 0.6005, 0.4256], ["O", 0.8808, 0.9209, 0.8005], ["Ga", 0.9158, 0.3104, 0.3583], ["Ga", 0.0184, 0.5208, 0.4158], ["O", 0.9057, 0.8567, 0.3188], ["Ti", 0.5873, 0.0591, 0.8775], ["O", 0.9213, 0.0116, 0.4693], ["O", 0.9051, 0.1837, 0.9729], ["Ti", 0.9997, 0.1173, 0.0924], ["Ti", 0.5858, 0.1284, 0.2154], ["O", 0.4665, 0.4113, 0.8595], ["O", 0.4909, 0.6539, 0.7307], ["O", 0.4329, 0.0927, 0.1732], ["Ti", 0.3725, 0.5028, 0.2083], ["O", 0.1438, 0.8724, 0.8009], ["O", 0.7077, 0.8767, 0.4558], ["Ga", 0.0954, 0.6997, 0.5951], ["Ga", 0.4013, 0.5284, 0.7708], ["O", 0.2167, 0.786, 0.9744], ["O", 0.1724, 0.7746, 0.485], ["Ga", 0.57, 0.3791, 0.3364], ["Ga", 0.385, 0.7099, 0.6198], ["O", 0.6155, 0.9746, 0.2454], ["O", 0.0914, 0.5043, 0.1029], ["O", 0.3033, 0.6077, 0.1142], ["O", 0.479, 0.1689, 0.9003], ["O", 0.0089, 0.1796, 0.3566], ["O", 0.6495, 0.0913, 0.5623], ["O", 0.6989, 0.4179, 0.2564], ["O", 0.2676, 0.3254, 0.4942], ["Ga", 0.9623, 0.1376, 0.5566], ["Ti", 0.3451, 0.2395, 0.1932], ["O", 0.6672, 0.1542, 0.3524], ["O", 0.077, 0.3839, 0.3493], ["O", 0.8217, 0.6034, 0.2297], ["Ga", 0.2138, 0.9612, 0.246], ["Ga", 0.1916, 0.6977, 0.3534], ["O", 0.3624, 0.5231, 0.616], ["Ti", 0.6226, 0.0083, 0.4322], ["O", 0.1129, 0.1878, 0.553], ["O", 0.6369, 0.3618, 0.4799], ["O", 0.0713, 0.0016, 0.2016], ["Ti", 0.3913, 0.0562, 0.0222], ["Ga", 0.7569, 0.2241, 0.9897], ["O", 0.7364, 0.1165, 0.8651], ["O", 0.8787, 0.4547, 0.4381], ["Ga", 0.7407, 0.4838, 0.5101], ["Ga", 0.8664, 0.8637, 0.4713], ["Ga", 0.7016, 0.2189, 0.4977], ["Ti", 0.6564, 0.6332, 0.7295], ["O", 0.0395, 0.6441, 0.3243], ["Ga", 0.3038, 0.7706, 0.1041], ["O", 0.7156, 0.511, 0.6599], ["O", 0.2757, 0.5616, 0.3618], ["Ti", 0.5912, 0.8425, 0.1556], ["Ga", 0.3816, 0.989, 0.7308], ["Ga", 0.9537, 0.0252, 0.3079], ["O", 0.9816, 0.749, 0.0962], ["Ga", 0.3353, 0.9617, 0.5002], ["O", 0.4872, 0.2657, 0.2729], ["O", 0.3329, 0.0844, 0.6118], ["O", 0.0433, 0.0265, 0.9515], ["O", 0.5018, 0.5182, 0.303], ["O", 0.622, 0.5793, 0.8917], ["O", 0.7797, 0.7028, 0.8179], ["O", 0.9424, 0.1288, 0.7125], ["O", 0.2389, 0.6898, 0.6873], ["O", 0.4542, 0.7966, 0.1173], ["O", 0.8545, 0.2461, 0.5001], ["O", 0.9206, 0.7674, 0.5778], ["O", 0.3198, 0.2042, 0.0339], ["O", 0.3034, 0.5993, 0.8744], ["Ti", 0.7961, 0.4615, 0.1411], ["O", 0.8537, 0.5555, 0.0075], ["Ti", 0.1758, 0.9397, 0.9309], ["Ti", 0.6087, 0.7393, 0.4634], ["Ti", 0.7313, 0.6582, 0.9759], ["O", 0.5343, 0.986, 0.7591], ["O", 0.7125, 0.3735, 0.0119], ["O", 0.2486, 0.1818, 0.2897], ["Ti", 0.9037, 0.0653, 0.842], ["O", 0.6603, 0.7322, 0.6115], ["O", 0.6142, 0.7485, 0.2817], ["O", 0.0972, 0.5951, 0.9138], ["O", 0.1094, 0.543, 0.5411], ["O", 0.31, 0.0107, 0.8728], ["O", 0.0888, 0.2361, 0.1199], ["O", 0.4611, 0.7188, 0.4829], ["O", 0.6984, 0.7895, 0.0501], ["O", 0.2448, 0.3863, 0.9461], ["Ga", 0.1538, 0.2381, 0.403], ["Ga", 0.5723, 0.4596, 0.9922], ["O", 0.4806, 0.9673, 0.4388], ["O", 0.0297, 0.6955, 0.7417], ["Ti", 0.3611, 0.2907, 0.8916], ["O", 0.3587, 0.8701, 0.6298], ["Ga", 0.2552, 0.2204, 0.6176], ["O", 0.5302, 0.9779, 0.0007], ["Ga", 0.9277, 0.7249, 0.238], ["Ga", 0.9975, 0.6125, 0.0328], ["Ti", 0.1735, 0.7125, 0.8257], ["Ga", 0.0876, 0.3746, 0.1856], ["O", 0.2955, 0.2679, 0.7587], ["O", 0.2712, 0.9667, 0.0873], ["O", 0.6551, 0.1637, 0.0902], ["O", 0.8784, 0.0961, 0.1866], ["Ga", 0.896, 0.7801, 0.7376], ["O", 0.4534, 0.43, 0.0931], ["O", 0.2308, 0.7994, 0.2401], ["Ti", 0.2215, 0.525, 0.9911], ["Ga", 0.2617, 0.4853, 0.5037], ["O", 0.9094, 0.3687, 0.2035]]}, "structure_after_r2scan": {"lattice_angstrom": [[11.762, 0.321, 0.021], [0.321, 11.855, -0.049], [0.021, -0.049, 11.446]], "sites_fractional": [["Ga", 0.6446, 0.6072, 0.2642], ["O", 0.6465, 0.5681, 0.1018], ["O", 0.2682, 0.3856, 0.2047], ["O", 0.2569, 0.9867, 0.3923], ["O", 0.671, 0.613, 0.4269], ["O", 0.8768, 0.9228, 0.8079], ["Ga", 0.9109, 0.3135, 0.3612], ["Ga", 0.0122, 0.5214, 0.4154], ["O", 0.9116, 0.8563, 0.3099], ["Ti", 0.5985, 0.0522, 0.8868], ["O", 0.9287, 0.0086, 0.4672], ["O", 0.9054, 0.1873, 0.97], ["Ti", 0.0031, 0.1214, 0.09], ["Ti", 0.5884, 0.1308, 0.216], ["O", 0.4745, 0.4074, 0.8563], ["O", 0.4844, 0.6499, 0.7318], ["O", 0.4355, 0.0941, 0.1808], ["Ti", 0.368, 0.5019, 0.2131], ["O", 0.1519, 0.8755, 0.7949], ["O", 0.7227, 0.8782, 0.4552], ["Ga", 0.0843, 0.7014, 0.5957], ["Ga", 0.404, 0.5235, 0.7684], ["O", 0.2149, 0.7892, 0.9753], ["O", 0.1432, 0.7798, 0.4782], ["Ga", 0.5699, 0.3826, 0.3342], ["Ga", 0.3797, 0.7077, 0.6207], ["O", 0.6162, 0.9783, 0.2499], ["O", 0.0898, 0.4984, 0.0963], ["O", 0.2942, 0.6071, 0.1192], ["O", 0.4852, 0.16, 0.901], ["O", 0.0086, 0.1818, 0.3689], ["O", 0.6482, 0.094, 0.5619], ["O", 0.7027, 0.4115, 0.2603], ["O", 0.2646, 0.3256, 0.4976], ["Ga", 0.9702, 0.1392, 0.547], ["Ti", 0.3433, 0.2394, 0.1993], ["O", 0.669, 0.1549, 0.353], ["O", 0.0753, 0.3835, 0.3504], ["O", 0.8137, 0.6035, 0.2301], ["Ga", 0.2187, 0.9582, 0.2463], ["Ga", 0.1797, 0.6969, 0.35], ["O", 0.3627, 0.5164, 0.6143], ["Ti", 0.6339, 0.0037, 0.4326], ["O", 0.1228, 0.1817, 0.5589], ["O", 0.6343, 0.3676, 0.4826], ["O", 0.0768, 0.0061, 0.2028], ["Ti", 0.3934, 0.0561, 0.0269], ["Ga", 0.7554, 0.2261, 0.9886], ["O", 0.7386, 0.1176, 0.8633], ["O", 0.876, 0.4572, 0.4417], ["Ga", 0.7321, 0.4908, 0.5055], ["Ga", 0.8793, 0.8627, 0.4675], ["Ga", 0.6983, 0.2214, 0.5009], ["Ti", 0.6487, 0.6438, 0.7284], ["O", 0.0333, 0.6379, 0.3156], ["Ga", 0.3049, 0.7638, 0.1038], ["O", 0.7127, 0.5231, 0.659], ["O", 0.2703, 0.5612, 0.3638], ["Ti", 0.5815, 0.8502, 0.1482], ["Ga", 0.3976, 0.9868, 0.7337], ["Ga", 0.9546, 0.0231, 0.3047], ["O", 0.9583, 0.7398, 0.0811], ["Ga", 0.3551, 0.9533, 0.5021], ["O", 0.4866, 0.272, 0.2731], ["O", 0.3565, 0.0816, 0.6075], ["O", 0.0476, 0.0285, 0.9489], ["O", 0.5003, 0.5222, 0.3006], ["O", 0.6211, 0.5838, 0.8923], ["O", 0.7726, 0.7083, 0.8203], ["O", 0.9448, 0.1217, 0.7062], ["O", 0.2335, 0.6893, 0.6802], ["O", 0.4533, 0.7889, 0.1072], ["O", 0.8491, 0.2472, 0.5027], ["O", 0.9148, 0.7623, 0.5802], ["O", 0.3255, 0.2062, 0.0352], ["O", 0.3052, 0.5983, 0.8755], ["Ti", 0.7919, 0.4615, 0.1434], ["O", 0.8502, 0.5453, 0.0016], ["Ti", 0.1836, 0.9419, 0.9258], ["Ti", 0.5893, 0.7597, 0.4629], ["Ti", 0.73, 0.6562, 0.9765], ["O", 0.549, 0.9749, 0.7681], ["O", 0.7094, 0.3742, 0.0129], ["O", 0.2468, 0.1826, 0.2939], ["Ti", 0.9067, 0.0655, 0.8394], ["O", 0.6397, 0.7484, 0.6143], ["O", 0.6022, 0.7601, 0.2822], ["O", 0.1025, 0.5967, 0.9114], ["O", 0.1032, 0.5453, 0.5426], ["O", 0.3182, 0.0094, 0.8739], ["O", 0.0921, 0.2346, 0.117], ["O", 0.4484, 0.7151, 0.4785], ["O", 0.6951, 0.7873, 0.0559], ["O", 0.2491, 0.3851, 0.9388], ["Ga", 0.1519, 0.2427, 0.4084], ["Ga", 0.571, 0.4647, 0.9909], ["O", 0.507, 0.9274, 0.455], ["O", 0.0278, 0.7069, 0.751], ["Ti", 0.3723, 0.2904, 0.8918], ["O", 0.3616, 0.8675, 0.6385], ["Ga", 0.266, 0.2139, 0.6157], ["O", 0.5371, 0.9734, 0.0137], ["Ga", 0.9177, 0.7209, 0.2309], ["Ga", 0.9909, 0.6023, 0.0228], ["Ti", 0.174, 0.7147, 0.8262], ["Ga", 0.0836, 0.373, 0.1831], ["O", 0.3108, 0.2621, 0.7572], ["O", 0.2781, 0.9693, 0.0891], ["O", 0.6531, 0.1612, 0.0832], ["O", 0.8813, 0.1033, 0.1865], ["Ga", 0.8872, 0.7833, 0.7431], ["O", 0.4491, 0.4372, 0.0871], ["O", 0.2266, 0.7976, 0.2395], ["Ti", 0.2248, 0.5217, 0.991], ["Ga", 0.2564, 0.4838, 0.5072], ["O", 0.9119, 0.369, 0.2026]]}, "run_times": ["r²SCAN and HSE06 on the channel's crystal in our DFT code (4 atoms): 11 s on 16 vCPUs (Intel Xeon).", "melt, quench and vibrations of the glass with PET-MAD, 6 runs (116 atoms): 2,229 to 3,043 s each on 4 vCPUs (AMD EPYC).", "r²SCAN relaxation of the glass in our DFT code, 6 runs (116 atoms): 221 to 448 s each on 16 vCPUs (AMD EPYC).", "levels of the glass in our DFT code, once with HSE06 and twice with dielectric-dependent PBE0, 6 runs (116 atoms): 527 to 951 s each on 16 vCPUs (AMD EPYC, Intel Xeon).", "melt and quench of the insulator on the channel with PET-MAD, 10 runs (293 atoms): 1,078 to 2,551 s each on 16 vCPUs (AMD EPYC, Intel Xeon).", "r²SCAN relaxation of the stack in our DFT code, 10 runs (383 atoms): 368 to 882 s each on 16 vCPUs (AMD EPYC, Intel Xeon)."]}